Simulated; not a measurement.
{"formula": "Rb2UPu2Se6", "space_group": "C2/m", "property": "magnetic ground state among collinear orders", "method": {"name": "r²SCAN+rVV10", "program": "dft", "known_error": "On compounds of Ce, Yb and the actinides in our tests, it told rightly whether a magnet has a net moment or is an antiferromagnet in 29 of 41, and gave moments to 30 of 43 that have no magnetic order."}, "notes": ["The moments are spins alone, and a site's is that within a sphere whose radius is about 0.4 of its atom's shortest bond.", "A label such as Se1 counts that element's sites, in the structure's order.", "The values with spin–orbit coupling rest on a further run, with no atom moved and the spins started along c. All the others leave it out. A small change in an actinide's spin doesn't show that the coupling matters little.", "A partly filled 5f shell has several states in r²SCAN, and a calculation can end in one that is up to 0.1 eV per atom above the lowest, with another gap and another ranking of the magnetic orders.", "The moments on uranium and plutonium are the spins alone, without the orbital moment, which opposes the spin and is usually as large or larger. The real moments on uranium and plutonium, and their order, may be quite different, or they may vanish. With five 5f electrons plutonium's real moment is about 1 μB at most, and with six it is zero, so a larger spin here doesn't mean a larger real moment.", "r²SCAN puts the filled 5f levels of uranium and plutonium too high and the empty ones too low, so the real gap may be much wider than r²SCAN's."], "caution": "Some of these results are doubtful; see the notes after them.", "values": {"magnetic_order": "ferromagnetic", "kind_of_order_is_decided_in_this_method": false, "net_moment_μB_per_formula_unit": 12.0, "magnetisation_T": 0.37, "site_moments_μB": {"U": 2.03, "Pu": 4.82, "Se1": -0.08, "Se2": -0.08}, "with_spin_orbit": {"sizes_of_spin_moments_μB": {"U": 1.92, "Pu": 4.63}, "net_spin_moment_μB_per_formula_unit": 11.61}, "without_it_on_the_same_k_points": {"sizes_of_spin_moments_μB": {"U": 2.03, "Pu": 4.82}, "net_spin_moment_μB_per_formula_unit": 12.0}}, "structure": {"cell": {"a": 7.367, "b": 12.716, "c": 8.338, "beta": 107.24}, "sites": [["Rb", "4g", 0, 0.1699, 0], ["U", "2c", 0, 0, 0.5], ["Pu", "4h", 0, 0.3351, 0.5], ["Se", "4i", 0.2611, 0, 0.3037], ["Se", "8j", 0.228, 0.1623, 0.6936]], "relaxed_in": "r²SCAN+rVV10", "starting_structure": "a calculated one from the Alexandria database"}, "ground_state": {"method": "r²SCAN+rVV10", "program": "dft", "energy_above_hull_meV_per_atom": 8}, "notes_on_the_results": {"notes": ["By their coarse meshes of k-points, the list's energies can be several meV off.", "The magnetic order is undecided, since the lowest states are too close to rank with confidence. One of them has opposed spins and no net moment, and the values are for another.", "This is the lowest state found from 13 collinear starts. The list's distances and energies, per U or Pu atom, are from rougher runs with fewer k-points, on the structure relaxed from parallel spins. With the full k-points, and relaxed only where that promised a gain, the best other state lies within 0.1 meV per U or Pu atom of it. The list leaves out further states, from +9.4 up."]}}